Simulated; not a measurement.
{"series": "Ti(N(CH3)2)2(CH3)Cl* → Ti(N(CH3)2)2Cl* + CH3*, on the clean faces of conductors", "what_changes": "the face", "about": "These values are gathered from the members' own records, and the series may have further members that aren't given here. A pair of members is compared in the methods that have both. The methods disagree on it if two put it in opposite orders, each by more than any stated margin, and it's otherwise too close to tell if one is within that margin. Signs are counted likewise. A percentage is null where the mean size is within the margin. Agreement between methods doesn't show that they're right.", "quantities": [{"quantity": "the reaction's energy, in eV", "methods_and_checks": ["Plane-wave PAW DFT. rev-vdW-DF2 made the structures and vibrations, from starts that learned potentials proposed, and r²SCAN+rVV10, optB88-vdW and RPBE are single points on those structures. optB88-vdW is close kin to rev-vdW-DF2, so their agreement shows little, and RPBE has no dispersion, so it binds large fragments too weakly. A star marks what is adsorbed. Each fragment is alone in its cell on a clean face, where a film that grows is crowded and rough. Energies are electronic, with no zero-point energy unless they say so. Against 9 binding energies of H, O and small molecules on Ru, Rh and Ir, derived from measurements, the mean absolute error was 0.33 eV (29% of the mean size) in rev-vdW-DF2, 0.49 (43%) in r²SCAN+rVV10, 0.33 (29%) in optB88-vdW and 0.29 (25%) in RPBE. In rev-vdW-DF2, all of them were too strong. RPBE's error is mostly that of NH₃ and two alkanes, which it binds too weakly or not at all. In rev-vdW-DF2, 7 differences between them of over 0.2 eV (0.61 on average) were 25% off, and 100% had the right sign. So rev-vdW-DF2 missed our pass mark (0.2 eV and 25%, with differences under 50% off and 85% right in sign). Trends between faces are barely tested. No measured case had a halogen, a precursor or a large ligand, or was on Mo or a compound. In all 26 whole reactions that were checked against tabulated enthalpies (of metal halides, carbonyls and RuO₄), all four methods put the way from the gaseous precursor to the film too far uphill, by a mean 1.6 to 1.9 eV a molecule (47% to 57% of the mean size). Their spread doesn't show this error, and how it's shared among the steps is unknown."], "members": [{"member": "Al₃Ti(110)", "rev-vdW-DF2": -0.07, "r²SCAN+rVV10": -0.01, "optB88-vdW": -0.11, "RPBE": -0.48}, {"member": "γ-TiAl(110)", "rev-vdW-DF2": 0.03, "r²SCAN+rVV10": 0.09, "optB88-vdW": -0.01, "RPBE": -0.37}], "agreement": {"margin": 0.05, "all methods but RPBE": {"on_each_member's_sign": {"agree": 0, "disagree": 0, "too_close_to_tell": 2}, "on_each_pair's_order": {"agree": 1, "disagree": 0}}, "all methods": {"on_each_member's_sign": {"agree": 0, "disagree": 1, "too_close_to_tell": 1}, "on_each_pair's_order": {"agree": 1, "disagree": 0}}, "r²SCAN+rVV10 against rev-vdW-DF2": {"on_each_member's_sign": {"agree": 0, "disagree": 0, "too_close_to_tell": 2}, "on_each_pair's_order": {"agree": 1, "disagree": 0}, "mean_difference": 0.06, "mean_absolute_difference_as_percent_of_the_mean_size": null, "mean_absolute_difference_in_changes_between_members_as_percent_of_their_mean_size": 0.0}, "optB88-vdW against rev-vdW-DF2": {"on_each_member's_sign": {"agree": 1, "disagree": 0, "too_close_to_tell": 1}, "on_each_pair's_order": {"agree": 1, "disagree": 0}, "mean_difference": -0.04, "mean_absolute_difference_as_percent_of_the_mean_size": null, "mean_absolute_difference_in_changes_between_members_as_percent_of_their_mean_size": 0.0}, "RPBE against rev-vdW-DF2": {"on_each_member's_sign": {"agree": 1, "disagree": 0, "too_close_to_tell": 1}, "on_each_pair's_order": {"agree": 1, "disagree": 0}, "mean_difference": -0.405, "mean_absolute_difference_as_percent_of_the_mean_size": null, "mean_absolute_difference_in_changes_between_members_as_percent_of_their_mean_size": 10.0}}}, {"quantity": "the barrier, as the rise from the reactants to the highest of them, the top and the products, in eV", "methods_and_checks": ["Plane-wave PAW DFT. rev-vdW-DF2 made the structures and vibrations, from starts that learned potentials proposed, and r²SCAN+rVV10, optB88-vdW and RPBE are single points on those structures. optB88-vdW is close kin to rev-vdW-DF2, so their agreement shows little, and RPBE has no dispersion, so it binds large fragments too weakly. A star marks what is adsorbed. Each fragment is alone in its cell on a clean face, where a film that grows is crowded and rough. Energies are electronic, with no zero-point energy unless they say so. Against 15 barriers of small molecules on Ru, Rh, Ir and NiAl, derived from measurements (three are those of functionals that match molecular beams, one of them RPBE), the mean absolute error was 0.41 eV (46% of the mean size) in rev-vdW-DF2, 0.50 (55%) in r²SCAN+rVV10, 0.35 (39%) in optB88-vdW and 0.16 (18%) in RPBE. On average rev-vdW-DF2 put the 7 from the gas 0.56 eV (77%) too low, the 5 splittings on the surface 0.29 eV (31%) too low and the 3 recombinations 0.28 eV (22%) too high. In rev-vdW-DF2, 29 differences between them of over 0.2 eV (0.87 on average) were 58% off, and 86% had the right sign. So rev-vdW-DF2 missed our pass mark (0.2 eV and 25%, with differences under 50% off and 85% right in sign). RPBE met it. Trends between faces are barely tested. No measured case had a halogen, a precursor or a large ligand, or was on Mo or a silicide. In all 26 whole reactions that were checked against tabulated enthalpies (of metal halides, carbonyls and RuO₄), all four methods put the way from the gaseous precursor to the film too far uphill, by a mean 1.6 to 1.9 eV a molecule (47% to 57% of the mean size). Their spread doesn't show this error, and how it's shared among the steps is unknown."], "members": [{"member": "Al₃Ti(110)", "rev-vdW-DF2": 0.48, "r²SCAN+rVV10": 0.55, "optB88-vdW": 0.46, "RPBE": 0.33}, {"member": "γ-TiAl(110)", "rev-vdW-DF2": 0.57, "r²SCAN+rVV10": 0.65, "optB88-vdW": 0.55, "RPBE": 0.43}], "agreement": {"margin": 0.05, "all methods but RPBE": {"on_each_member's_sign": {"agree": 2, "disagree": 0}, "on_each_pair's_order": {"agree": 1, "disagree": 0}}, "all methods": {"on_each_member's_sign": {"agree": 2, "disagree": 0}, "on_each_pair's_order": {"agree": 1, "disagree": 0}}, "r²SCAN+rVV10 against rev-vdW-DF2": {"on_each_member's_sign": {"agree": 2, "disagree": 0}, "on_each_pair's_order": {"agree": 1, "disagree": 0}, "mean_difference": 0.075, "mean_absolute_difference_as_percent_of_the_mean_size": 14.3, "mean_absolute_difference_in_changes_between_members_as_percent_of_their_mean_size": 11.1}, "optB88-vdW against rev-vdW-DF2": {"on_each_member's_sign": {"agree": 2, "disagree": 0}, "on_each_pair's_order": {"agree": 1, "disagree": 0}, "mean_difference": -0.02, "mean_absolute_difference_as_percent_of_the_mean_size": 3.8, "mean_absolute_difference_in_changes_between_members_as_percent_of_their_mean_size": 0.0}, "RPBE against rev-vdW-DF2": {"on_each_member's_sign": {"agree": 2, "disagree": 0}, "on_each_pair's_order": {"agree": 1, "disagree": 0}, "mean_difference": -0.145, "mean_absolute_difference_as_percent_of_the_mean_size": 27.6, "mean_absolute_difference_in_changes_between_members_as_percent_of_their_mean_size": 11.1}}}]}